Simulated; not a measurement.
{"formula": "Au8GaSb2", "space_group": "C2/m", "property": "electric field gradients and quadrupole couplings", "method": {"name": "r²SCAN", "program": "dft", "known_error": "These runs use's own PAW data, which differ from the ground state's."}, "notes": ["The gradients are for atoms at rest. Vzz is the tensor's principal value of largest size. A coupling is the size of eQVzz/h, for the isotope's tabulated quadrupole moment Q (Stone, IAEA, INDC(NDS)-0833, 2021). A site's number counts its element's sites in the structure's order.", "Spin–orbit coupling is left out, which can move the gradients at and beside Au and Sb. In our tests it moved some heavy elements' by next to nothing, and Bi's in Bi₂Se₃ by over half."], "caution": "Some of these results are doubtful; see the notes after them.", "values": {"sites": {"Au1": {"Vzz_1e21_V_per_m2": -13.7, "asymmetry": 0.53, "Vzz_axis": "towards a neighbouring Au", "isotope": "197Au", "quadrupole_coupling_size_MHz": 182, "highest_NQR_line_MHz": 94.8}, "Au2": {"Vzz_1e21_V_per_m2": -17.8, "asymmetry": 0.11, "Vzz_axis": "along c", "isotope": "197Au", "quadrupole_coupling_size_MHz": 235, "highest_NQR_line_MHz": 118}, "Au3": {"Vzz_1e21_V_per_m2": 6.87, "asymmetry": 0.14, "Vzz_axis": "at 31° to its shortest bond (to Sb)", "isotope": "197Au", "quadrupole_coupling_size_MHz": 90.9, "highest_NQR_line_MHz": 45.6}, "Au4": {"Vzz_1e21_V_per_m2": 9.55, "asymmetry": 0.46, "Vzz_axis": "at 56° to its shortest bond (to Ga)", "isotope": "197Au", "quadrupole_coupling_size_MHz": 126, "highest_NQR_line_MHz": 65.3}, "Ga": {"Vzz_1e21_V_per_m2": 14.8, "asymmetry": 0.01, "isotope": "69Ga", "quadrupole_coupling_size_MHz": 61.2, "highest_NQR_line_MHz": 30.6}, "Sb": {"Vzz_1e21_V_per_m2": -8.9, "asymmetry": 0.01, "isotope": "121Sb", "quadrupole_coupling_size_MHz": 117, "highest_NQR_line_MHz": 35.0}}}, "structure": {"cell": {"a": 18.418, "b": 3.739, "c": 6.653, "beta": 95.6}, "sites": [["Au", "4i", 0.0768, 0, 0.4583], ["Au", "4i", 0.1798, 0, 0.1772], ["Au", "4i", 0.3076, 0, 0.5058], ["Au", "4i", 0.4811, 0, 0.2588], ["Ga", "2a", 0, 0, 0], ["Sb", "4i", 0.3376, 0, 0.1116]], "relaxed_in": "r²SCAN", "starting_structure": "a calculated one from the Alexandria database"}, "ground_state": {"method": "r²SCAN", "program": "dft", "energy_above_hull_meV_per_atom": 69, "magnetic_order": "none"}, "notes_on_the_results": {"notes": ["By Löwdin's projections in the DFT code, Au1's d orbitals hold 9.75 electrons, and dxy + dx²−y² − (dxz + dyz)/2 − dz² is +0.02, with z along the axis of Vzz; Au2's d orbitals hold 9.65 electrons, and dxy + dx²−y² − (dxz + dyz)/2 − dz² is +0.06, with z along the axis of Vzz; Au4's d orbitals hold 9.65 electrons, and dxy + dx²−y² − (dxz + dyz)/2 − dz² is −0.03, with z along the axis of Vzz. These counts move charge from anions to cations, so they compare only between sites with like neighbours, and to about 0.03 electron. A positive imbalance makes Vzz more positive, but uneven p orbitals, which aren't counted, often outweigh it.", "The gradient at Au1, Au2, Au3 and Au4 is less sure than the known error says. Those of linear gold(I) were 11 to 38% too small, and those of square-planar gold(III) up to 1.9 mm/s off, most of all where the measured one is near zero.", "At Ga and Sb, a coarser mesh of k-points may change the gradient by up to a quarter, or by 0.04 × 10²¹ V/m² where it is small."]}, "run_times": {"this_property": ["r²SCAN single point with electric field gradients (11 atoms, 864 k-points): 57 s on 16 vCPUs (Intel Xeon).", "r²SCAN single point with electric field gradients on a coarser k-mesh as a check (11 atoms, 392 k-points): 79 s on 4 vCPUs (Intel Xeon).", "r²SCAN single point (11 atoms, 392 k-points): 28 s on 16 vCPUs (Intel Xeon).", "Together these used 28 vCPU-minutes."]}}